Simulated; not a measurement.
{"formula": "LaFe2Ga2B", "space_group": "P4/mmm", "property": "electric field gradients and quadrupole couplings", "method": {"name": "r²SCAN", "program": "dft", "known_error": "In our tests on 74 crystals, none a known magnet or with a U, 83 quadrupole couplings lay typically 10% from the measured ones, but small ones can be far off, and in four salts with nearly degenerate d orbitals Fe's Mössbauer splittings were mostly 1.6 to 3 times too large."}, "notes": ["The gradients are for atoms at rest. Vzz is the tensor's principal value of largest size. A coupling is the size of eQVzz/h, for the isotope's tabulated quadrupole moment Q (Stone, IAEA, INDC(NDS)-0833, 2021).", "The gradients are those of the magnetic state, whose order, uneven filling of the orbitals or slight distortion can give a site a gradient or an asymmetry that the structure's symmetry forbids. Where it makes a site's atoms differ, the largest is given. An NQR line leaves out the hyperfine field of that order, which would split it.", "The remaining notes are on the crystal's structure and ground state.", "r²SCAN puts the magnetic metals Cr, Fe and Co too low in energy beside many of their compounds, so one that has been made can seem unstable, most of all where that element is among its competing phases.", "r²SCAN can give a metal moments that are too large, or that the real one lacks, and can choose the wrong order."], "caution": "Some of these results are doubtful; see the notes after them.", "structure": {"cell": {"a": 4.072, "c": 5.707}, "sites": [["La", "1a", 0, 0, 0], ["Fe", "2e", 0, 0.5, 0.5], ["Ga", "2h", 0.5, 0.5, 0.2407], ["B", "1b", 0, 0, 0.5]], "relaxed_in": "r²SCAN", "starting_structure": "a calculated one from the Alexandria database"}, "values": {"sites": {"La": {"Vzz_1e21_V_per_m2": -9.6, "asymmetry": 0.17, "isotope": "139La", "quadrupole_coupling_size_MHz": 47.8, "highest_NQR_line_MHz": 10.2}, "Fe": {"Vzz_1e21_V_per_m2": -5.46, "asymmetry": 0.14}, "Ga": {"Vzz_1e21_V_per_m2": 1.62, "asymmetry": 0.18, "Vzz_axis": "along c (towards a neighbouring Ga)", "isotope": "69Ga", "quadrupole_coupling_size_MHz": 6.69, "highest_NQR_line_MHz": 3.36}, "B": {"Vzz_1e21_V_per_m2": 1.38, "asymmetry": 0.05, "isotope": "11B", "quadrupole_coupling_size_MHz": 1.35, "highest_NQR_line_MHz": 0.675}}}, "ground_state": {"method": "r²SCAN", "program": "dft", "energy_above_hull_meV_per_atom": 191, "magnetic_order": "antiferromagnetic"}, "notes_on_the_results": {"notes": ["By Löwdin's projections, Ga's p orbital along the axis of Vzz holds 0.75 electrons, and the two across it 0.80 each on average. These counts move charge from anions to cations, so they compare only between sites with like neighbours, and to about 0.03 electron. In our tests an imbalance of under 0.2 electron followed the gradient poorly.", "At La, Fe and B, a coarser mesh of k-points may change the gradient by up to a quarter, or by 0.04 × 10²¹ V/m² where it is small.", "The remaining notes are on the crystal's structure and ground state.", "In its magnetic order, a distortion strains the crystal by up to 1.0%, which is averaged out in the structure that is given."]}, "run_times": {"this_property": ["r²SCAN single point with electric field gradients, 2 runs (12 atoms, spin-polarised): 43 s (972 k-points) and 50 s (432 k-points) on 16 vCPUs.", "r²SCAN single point (12 atoms, 432 k-points, spin-polarised): 88 s on 16 vCPUs (Intel Xeon).", "Together these used 48 vCPU-minutes."]}}